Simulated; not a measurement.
{"formula": "LaMg3Sb3", "space_group": "R-3", "property": "Seebeck coefficient against doping and temperature", "of": {"carriers": "holes"}, "method": {"name": "Boltzmann equation at a constant relaxation time, on HSE06's bands with spin–orbit coupling, as our own script fitted them to its levels and r²SCAN's", "program": "The DFT code and BoltzTraP2 26.3.1", "known_error": "In our tests on 16 doped crystals with gaps under 1 eV in r²SCAN, it missed 66 measured coefficients by 20 μV/K in the median, and nine in ten by under 70."}, "notes": ["BoltzTraP2 interpolated the bands from 370 k-points that symmetry leaves distinct, and misses further points near the edges by about 2 meV.", "Each mass is that of one parabolic band with as many holes and the same conductivity or Seebeck coefficient. Those are of the holes alone, and count the undoped crystal's own among them.", "The values without an axis are for grains of all orientations side by side.", "While one sign of carrier conducts, the coefficient depends on how the relaxation time changes with energy, and not on its length. The second set of values has scattering in proportion to the density of states, which in doped crystals missed measurements by more, nearly always falling short, and sometimes had the wrong sign.", "Doping only moves the Fermi level in the static crystal's bands, which is crude at 10²¹ per cm³. Phonon drag and polarons are left out, and whether the crystal can be so doped or so heated isn't calculated.", "The remaining notes are on the crystal's structure and ground state.", "Without spin–orbit coupling, a narrow gap in r²SCAN+rVV10 of a compound of Sb, Te, Hg or Tl can be too wide as well as too narrow.", "With spin–orbit coupling a gap in r²SCAN+rVV10 is usually too narrow, so it needn't be nearer the real one than the gap without."], "caution": "Some of these results are doubtful; see the notes after them.", "structure": {"cell": {"a": 8.122, "c": 22.649}, "sites": [["La", "6c", 0, 0, 0.1662], ["Mg", "18f", 0.0041, 0.3263, 0.6221], ["Sb", "18f", 0.0027, 0.3416, 0.4174]], "relaxed_in": "r²SCAN+rVV10", "starting_structure": "a calculated one from the Alexandria database"}, "values": {"net_doping_per_cm3": [1e+18, 1e+19, 1e+20, 1e+21], "seebeck_coefficient_microvolt_per_K": {"300 K": [347, 169, 70, null], "600 K": [466, 276, 131, 46], "900 K": [479, 350, 182, 64]}, "seebeck_coefficient_with_scattering_by_density_of_states_microvolt_per_K": {"300 K": [276, 105, 20, null], "600 K": [378, 190, 53, -3], "900 K": [435, 252, 90, -2]}, "seebeck_coefficient_by_axis_microvolt_per_K": {"a": {"300 K": [356, 180, 84, null], "600 K": [488, 298, 148, 44], "900 K": [445, 370, 196, 61]}, "c": {"300 K": [341, 161, 56, null], "600 K": [449, 258, 113, 48], "900 K": [515, 330, 164, 67]}}, "conductivity_over_relaxation_time_1e18_per_ohm_m_s": {"300 K": [0.091, 0.84, 6.2, null], "600 K": [0.074, 0.71, 6.0, 39], "900 K": [0.07, 0.62, 5.5, 36]}, "conductivity_over_relaxation_time_by_axis_1e18_per_ohm_m_s": {"a": {"300 K": [0.053, 0.51, 4.7, null], "600 K": [0.049, 0.48, 4.7, 35], "900 K": [0.054, 0.46, 4.5, 32]}, "c": {"300 K": [0.17, 1.5, 9.3, null], "600 K": [0.12, 1.2, 8.6, 47], "900 K": [0.1, 0.93, 7.6, 44]}}, "undoped_seebeck_coefficient_microvolt_per_K": {"600 K": 120, "900 K": 75}, "undoped_seebeck_coefficient_with_scattering_by_density_of_states_microvolt_per_K": {"600 K": 749, "900 K": 486}, "undoped_seebeck_coefficient_by_axis_microvolt_per_K": {"a": {"600 K": -267, "900 K": -166}, "c": {"600 K": 836, "900 K": 589}}, "undoped_conductivity_over_relaxation_time_1e18_per_ohm_m_s": {"600 K": 0.00072, "900 K": 0.028}, "undoped_conductivity_over_relaxation_time_by_axis_1e18_per_ohm_m_s": {"a": {"600 K": 0.0007, "900 K": 0.029}, "c": {"600 K": 0.00075, "900 K": 0.027}}, "undoped_carriers_of_each_sign_per_cm3": {"600 K": 5900000000000000.0, "900 K": 2.7e+17}, "fermi_level_below_the_valence_band_top_eV": {"300 K": [-0.04, 0.04, 0.18, null], "600 K": [-0.14, -0.02, 0.16, 0.5], "900 K": [-0.27, -0.1, 0.12, 0.47]}, "conductivity_mass_in_electron_masses": {"300 K": [0.31, 0.34, 0.45, null], "600 K": [0.38, 0.4, 0.47, 0.72], "900 K": [0.45, 0.46, 0.51, 0.78]}, "seebeck_mass_in_electron_masses": {"300 K": [0.32, 0.34, 0.52, null], "600 K": [0.41, 0.42, 0.55, 0.77], "900 K": [0.5, 0.51, 0.59, 0.72]}, "highest_power_factor_over_relaxation_time_1e10_W_per_m_K2_s": {"300 K": 3.3, "600 K": 11, "900 K": 21}, "doping_at_that_power_factor_per_cm3": {"300 K": 2e+20, "600 K": 2e+20, "900 K": 3e+20}, "seebeck_coefficient_at_that_power_factor_microvolt_per_K": {"300 K": 57, "600 K": 93, "900 K": 121}, "with_a_coefficient_of_at_least_100_microvolt_per_K": {"highest_power_factor_over_relaxation_time_1e10_W_per_m_K2_s": {"300 K": 2.6, "600 K": 11}, "doping_at_that_power_factor_per_cm3": {"300 K": 4e+19, "600 K": 2e+20}, "seebeck_coefficient_at_that_power_factor_microvolt_per_K": {"300 K": 100, "600 K": 101}}, "gap_of_these_bands_eV": 0.97}, "ground_state": {"method": "r²SCAN+rVV10", "program": "dft", "energy_above_hull_meV_per_atom": 0, "magnetic_order": "none"}, "notes_on_the_results": {"notes": ["The bands are r²SCAN's, corrected by a fit to HSE06's own levels at 34 k-points. Near the edges the fit misses a point that is left out of it by about 5 meV, on average.", "The bands have a gap of 0.97 eV, against a gap of 0.92 eV in r²SCAN with spin–orbit coupling. HSE06 was made self-consistent on a thin k-mesh, which can widen a narrow gap by about 0.05 eV. HSE06 places f bands only roughly, so these results would be unreliable if the narrow f bands of La lay near a band edge, which this calculation doesn't tell.", "Within 0.3 eV of their top, the valence bands have maxima at Γ (one valley) and at Γ (one valley, 0.16 eV lower).", "The undoped crystal's own electrons and holes change the coefficient by 10 μV/K or more up to 10¹⁸ per cm³ at 900 K, and the second set's often at heavier doping and lower temperature too. Those values hang on the gap, and on giving electrons and holes the same relaxation time.", "The undoped values hang on the gap, and the coefficient above all on the assumption that electrons and holes have the same relaxation time. At 600 K they hold only for a perfect crystal, since a real one's defects can outnumber so few carriers. At 600 K the coefficient can be tens of μV/K off, since the sums count no state over 18 kT from the Fermi level. At 300 K the gap is too wide for the sums to give them.", "A null Seebeck coefficient at one doping is where the Fermi level would lie over 0.5 eV beyond the gap, which wasn't calculated.", "The highest power factor is sought among the dopings of 10¹⁷ to 10²¹ per cm³ that give the coefficient the carriers' own sign, and leave the Fermi level within 0.5 eV of the gap. At 300 and 600 K its coefficient is under 100 μV/K in size, so the carriers' own conduction of heat would leave a poor thermoelectric."]}, "run_times": {"this_property": ["r²SCAN single point, 2 runs (14 atoms): 7 s (25 k-points) and 15 s (98 k-points) on 4 vCPUs (AMD EPYC).", "r²SCAN single point with band energies, 2 runs (14 atoms, 25 k-points): 9 s (bands at 44 k-points) and 10 s (bands at 47 k-points) on 16 vCPUs (AMD EPYC).", "r²SCAN single point with band energies, 3 runs (14 atoms, 25 k-points): from 11 s (bands at 15 k-points) to 16 s (bands at 30 k-points) on 4 vCPUs (AMD EPYC), summing to 39 s.", "r²SCAN+SOC single point with band energies, 10 runs (14 atoms, 25 k-points): from 11 s (bands at 4 k-points) to 61 s (bands at 67 k-points) on 16 vCPUs (AMD EPYC), summing to 6.0 min.", "Gaussian-process model of a hybrid's correction to the bands, 3 runs: 2 s each on 4 vCPUs (Intel Xeon), summing to 6 s.", "HSE06+SOC single point with band energies, 2 runs (14 atoms, 2×2×2 k-mesh, light settings): 2.4 min (bands at 12 k-points) and 3.4 min (bands at 18 k-points) on 32 vCPUs (AMD EPYC).", "BoltzTraP2, band interpolation and Boltzmann transport (14 atoms, 11 bands, 370 irreducible k-points): 4 s on 4 vCPUs (Intel Xeon).", "BoltzTraP2, band interpolation and search for valleys (14 atoms, 11 bands, 370 irreducible k-points): 2 s on 4 vCPUs (Intel Xeon).", "Together these used 4.9 vCPU-hours."]}}